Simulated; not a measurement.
{"formula": "ScO", "space_group": "Pmmn", "property": "electron–phonon coupling and superconductivity", "method": {"name": "Harmonic phonons and their coupling to the electrons by linear response in r²SCAN, without spin–orbit coupling, and then the isotropic Eliashberg equations, with an assumed μ* of 0.13, the conventional value (arXiv:cond-mat/9604124), which we take at the phonons' root mean square energy", "program": "dft", "known_error": "In our tests on 39 superconductors it gave 0.3 to 5.5 times the measured transition temperature, and typically 1.3 times, on 20 its λ was typically 1.5 times the value inferred from experiment, and a few metals that hardly superconduct, or don't, got transitions of up to 12 K."}, "notes": ["The mesh of phonons stands for a supercell 12 Å wide. The electrons' smearing of 0.4 eV, with which the phonons were calculated, can hide a weak charge-density wave. For the sums over the Fermi surface, the phonons and their coupling were interpolated onto a much denser mesh.", "A transition temperature of zero means that none was found down to 0.1 K."], "caution": "Some of these results are doubtful; see the notes after them.", "structure": {"origin_choice": 2, "cell": {"a": 3.446, "b": 10.207, "c": 4.911}, "sites": [["Sc", "2a", 0.25, 0.25, 0.1835], ["Sc", "4e", 0.25, 0.5732, 0.273], ["O", "2b", 0.25, 0.75, 0.0457], ["O", "4e", 0.25, 0.1079, 0.49]], "relaxed_in": "r²SCAN", "starting_structure": "a calculated one from the Alexandria database"}, "values": {"electron_phonon_coupling_lambda": 0.21, "lambda_by_the_element_that_moves": {"Sc": 0.12, "O": 0.09}, "three_lowest_branches_share_of_lambda_percent": 10, "most_strongly_coupled_share_of_the_zone_that_gives_half_of_lambda_percent": 38, "superconducting_temperature_K": 0.0, "superconducting_temperature_at_other_mu_star_K": {"0.10": 0, "0.16": 0}, "superconducting_temperature_anisotropic_K": 0.0, "sommerfeld_coefficient_with_phonon_enhancement_mJ_per_K2_per_mol_of_formula_units": 1.2, "states_of_both_spins_at_fermi_level_per_eV_per_atom": 0.21, "plasma_energy_eV": 2.3, "root_mean_square_fermi_speed_1e6_m_per_s": 0.37, "coupling_weighted_logarithmic_mean_phonon_energy_meV": 33, "coupling_weighted_root_mean_square_phonon_energy_meV": 40, "lambda_times_mean_square_phonon_energy_meV2": 330, "phonon_energy_below_which_half_of_lambda_lies_meV": 34, "highest_phonon_energy_meV": 65}, "ground_state": {"method": "r²SCAN", "program": "dft", "energy_above_hull_meV_per_atom": 76, "magnetic_order": "none"}, "notes_on_the_results": {"notes": ["With an eighth of the points on the mesh for the Fermi surface, λ comes out within 1%. The full mesh's density of states is within 3% of the converged one. The phonons' own mesh wasn't refined. At q = (0, 0.5, 0), q = (0, 0.5, 0.5), q = (0.5, 0.5, 0) and q = (0.5, 0.5, 0.5) in the reciprocal axes of the cell that is given, where a distortion would double the primitive cell, the phonons are merely interpolated, so an instability there could be missed."]}, "run_times": {"this_property": ["r²SCAN single point, 2 runs (12 atoms): 6 s (60 k-points) and 44 s (528 k-points) on 4 vCPUs (Intel Xeon).", "r²SCAN relaxation (12 atoms, 216 k-points, 2 steps): 28 s on 4 vCPUs (Intel Xeon).", "r²SCAN DFPT electron–phonon coupling with its ground state, Boltzmann resistivity and Eliashberg equations (12 atoms, 216 k-points, 8-point q-mesh, 4,096-point fine k- and q-mesh): 59 min on 60 vCPUs (Intel Xeon).", "Together these used 59 vCPU-hours."]}}